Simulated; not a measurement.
{"formula": "CuIrF6", "space_group": "P-1", "property": "phonon spectrum", "method": {"name": "harmonic phonons by finite displacements in r²SCAN", "program": "The DFT code for the forces and phonopy 4.13 for the interpolation, with our own scripts for the force constants and sums", "known_error": "In our tests of r²SCAN on magnetic insulators, mostly with a U, the highest optical frequency at Γ, without any longitudinal shift, was typically 1% from the measured one and at worst 35% (17 crystals), and the entropy, which lacks the spins' part, up to 22% too low (4)."}, "notes": ["The force constants are from frozen waves at 8 distinct wavevectors, on a superlattice that is at least 9 Å across.", "The sums over the modes are given whether or not the crystal survives to each temperature, and leave out anharmonicity, thermal expansion and the spins' part.", "On a superlattice under 10 Å across the displacements at 0 K may be off by 5% or more.", "An instability between the calculated wavevectors could be missed, as could a weak one to a uniform strain.", "The Debye temperature is that of a Debye spectrum with the same mean frequency, and can lie far from the usual one, which rests on the sound waves.", "Wavevectors q are in the reciprocal axes of the conventional cell.", "The values leave out spin–orbit coupling.", "The remaining notes are on the crystal's structure and ground state.", "The magnetic orders were compared without spin–orbit coupling, which is strong on Ir, and can change which is lowest.", "r²SCAN can choose the wrong magnetic order, or give one to a crystal that really has none."], "caution": "Some of these results are doubtful; see the notes after them.", "structure": {"cell": {"a": 4.848, "b": 4.959, "c": 5.358, "alpha": 62.77, "beta": 88.93, "gamma": 61.37}, "sites": [["Cu", "1a", 0, 0, 0], ["Ir", "1f", 0.5, 0, 0.5], ["F", "2i", 0.1099, 0.1411, 0.2586], ["F", "2i", 0.2461, 0.1533, 0.7529], ["F", "2i", 0.4194, 0.4725, 0.2614]], "relaxed_in": "r²SCAN", "starting_structure": "a calculated one, made by putting other elements into a structure from the Materials Project or the Crystallography Open Database and relaxing it with the learned potential PET-OMat"}, "values": {"has_imaginary_modes": false, "highest_frequency_cm-1": 601, "optical_frequencies_at_gamma_cm-1": [133, 153, 154, 189, 201, 212, 215, 224, 244, 246, 255, 293, 295, 359, 411, 522, 545, 553, 559, 573, 583], "frequencies_at_zone_boundary_cm-1": {"q = (0, 0, 1/2)": [49, 80, 103, 112, 122, 149, 157, 185, 201, 215, 235, 244, 260, 288, 310, 313, 355, 364, 500, 532, 562, 569, 590, 601], "q = (0, 1/2, 0)": [54, 59, 95, 110, 140, 141, 150, 186, 210, 221, 231, 246, 253, 274, 294, 296, 358, 415, 525, 546, 554, 564, 576, 597], "q = (1/2, 1/2, 1/2)": [64, 75, 94, 111, 131, 149, 174, 176, 196, 199, 238, 255, 266, 266, 288, 291, 370, 416, 519, 555, 561, 572, 573, 583], "q = (1/2, 0, 0)": [64, 88, 102, 115, 125, 129, 153, 198, 217, 219, 223, 242, 251, 279, 304, 317, 362, 368, 506, 535, 565, 573, 588, 589], "q = (0, 1/2, 1/2)": [66, 79, 96, 120, 125, 136, 160, 172, 203, 207, 244, 253, 268, 278, 310, 312, 356, 359, 504, 534, 564, 572, 589, 591], "q = (1/2, 1/2, 0)": [68, 86, 91, 105, 109, 124, 155, 183, 200, 215, 234, 248, 265, 274, 313, 332, 350, 374, 501, 534, 566, 569, 587, 600], "q = (1/2, 0, 1/2)": [73, 80, 95, 115, 136, 144, 156, 174, 197, 217, 237, 243, 244, 260, 295, 299, 363, 425, 521, 536, 558, 564, 584, 586]}, "dispersion_cm-1": {"(ζ, 0, 0)": {"ζ = 0": [0, 0, 0, 133, 153, 154, 189, 201, 212, 215, 224, 244, 246, 255, 293, 295, 359, 411, 522, 545, 553, 559, 573, 583], "ζ = 1/8*": [22, 27, 33, 134, 147, 156, 181, 201, 207, 218, 227, 237, 250, 260, 294, 300, 357, 408, 518, 542, 559, 560, 575, 584], "ζ = 1/4*": [41, 52, 63, 133, 139, 153, 166, 200, 204, 222, 230, 232, 252, 272, 293, 314, 351, 397, 512, 538, 562, 568, 580, 586], "ζ = 3/8*": [57, 74, 89, 124, 131, 139, 156, 198, 209, 222, 227, 237, 252, 280, 296, 321, 351, 382, 508, 536, 564, 572, 586, 588], "ζ = 1/2": [64, 88, 102, 115, 125, 129, 153, 198, 217, 219, 223, 242, 251, 279, 304, 317, 362, 368, 506, 535, 565, 573, 588, 589]}, "(0, ζ, 0)": {"ζ = 0": [0, 0, 0, 133, 153, 154, 189, 201, 212, 215, 224, 244, 246, 255, 293, 295, 359, 411, 522, 545, 553, 559, 573, 583], "ζ = 1/8*": [13, 21, 36, 129, 140, 162, 187, 199, 209, 213, 229, 243, 249, 258, 288, 295, 359, 412, 524, 542, 553, 559, 573, 588], "ζ = 1/4*": [30, 39, 67, 120, 133, 153, 184, 195, 209, 215, 231, 244, 252, 267, 284, 295, 359, 413, 531, 536, 553, 561, 575, 596], "ζ = 3/8*": [47, 53, 90, 115, 126, 144, 171, 187, 209, 218, 234, 242, 254, 273, 291, 294, 359, 415, 528, 541, 554, 564, 575, 598], "ζ = 1/2": [54, 59, 95, 110, 140, 141, 150, 186, 210, 221, 231, 246, 253, 274, 294, 296, 358, 415, 525, 546, 554, 564, 576, 597]}, "(0, 0, ζ)": {"ζ = 0": [0, 0, 0, 133, 153, 154, 189, 201, 212, 215, 224, 244, 246, 255, 293, 295, 359, 411, 522, 545, 553, 559, 573, 583], "ζ = 1/8*": [18, 27, 38, 129, 147, 155, 186, 199, 208, 217, 225, 239, 250, 261, 294, 300, 356, 407, 517, 540, 557, 565, 572, 587], "ζ = 1/4*": [33, 51, 74, 119, 134, 155, 180, 192, 206, 213, 229, 241, 254, 275, 292, 317, 345, 396, 509, 535, 559, 568, 579, 594], "ζ = 3/8*": [45, 70, 104, 109, 120, 152, 168, 186, 202, 214, 233, 244, 258, 289, 293, 330, 338, 380, 502, 533, 561, 569, 587, 599], "ζ = 1/2": [49, 80, 103, 112, 122, 149, 157, 185, 201, 215, 235, 244, 260, 288, 310, 313, 355, 364, 500, 532, 562, 569, 590, 601]}}, "density_of_states": {"bin_width_cm-1": 40, "percent_of_modes": [1, 7, 8, 11, 9, 10, 12, 8, 5, 3, 2, 0, 4, 7, 15, 0]}, "mean_frequency_cm-1": 295, "mean_frequency_by_element_cm-1": {"Cu": 201, "Ir": 191, "F": 328}, "debye_temperature_of_the_mean_frequency_K": 567, "widest_gap_cm-1": 75, "branch_groups": [{"branches": 18, "range_cm-1": [0, 425], "kinetic_energy_percent": {"F": 70, "Cu": 16, "Ir": 14}}, {"branches": 6, "range_cm-1": [500, 601], "kinetic_energy_percent": {"F": 91}}], "zero_point_energy_meV_per_atom": 54.9, "vibrational_free_energy_meV_per_atom": {"50 K": 55, "100 K": 52, "200 K": 40, "298 K": 20, "600 K": -81, "1000 K": -272}, "vibrational_entropy_J_per_K_mol_atoms": {"50 K": 2.1, "100 K": 6.8, "200 K": 16.2, "298 K": 23.7, "600 K": 39.4, "1000 K": 51.7}, "isochoric_heat_capacity_J_per_K_mol_atoms": {"50 K": 4.0, "100 K": 10.0, "200 K": 17.2, "298 K": 20.5, "600 K": 23.6, "1000 K": 24.5}, "isochoric_specific_heat_at_298_K_J_per_g_K": 0.444, "mean_on_site_force_constant_N_per_m": {"Cu": 193, "Ir": 769, "F": 153}, "rms_displacement_along_one_axis_at_298_K_Å": null, "rms_displacement_along_one_axis_at_0_K_Å": {"Cu": 0.042, "Ir": 0.03, "F": 0.062}, "rms_displacement_by_axis_at_298_K_Å": null}, "ground_state": {"method": "r²SCAN", "program": "dft", "energy_above_hull_meV_per_atom": 0, "magnetic_order": "ferromagnetic"}, "notes_on_the_results": {"notes": ["With so small a gap the electrons are smeared by 0.15 eV, as a metal's are, which can put some of them across it.", "The band gap in r²SCAN is too small for Born charges, so the LO–TO splitting is left out near Γ, and the top of each band of modes may be too low. So may the highest frequency, and any gap between the bands may be too wide or not be real.", "The zone's boundary is listed only where a wave doubles the cell. The softest mode there has 65% of its kinetic energy on Ir and 35% on F, and moves the atoms mostly along b.", "In the interpolation, a few waves near zero frequency give 11% of the atoms' mass-weighted mean square displacement when warm. So the displacements at 298 K are unsettled and may be far off, and those at 0 K and the sums at 50 to 200 K are less sure than the rest.", "The forces are those of its calculated ferromagnetic order at 0 K.", "The dispersion's lines are in the reciprocal axes of the conventional cell, and run from Γ up to the wave that doubles the primitive cell. A point with * is interpolated, which is least sure for the lowest branches, and can make a real mode imaginary. On a superlattice under 10 Å across, a low mode with * can be off by half or more, as one was in our test of HfVGe. Here the interpolation may well make the lowest modes too soft. Without the LO–TO splitting, its longitudinal modes may be too low at ζ = 0, and any interpolated point is less sure.", "The remaining notes are on the crystal's structure and ground state.", "The crystal's relaxation began in space group R-3 with 8 atoms in the primitive cell, and didn't keep that symmetry.", "Without a U, the gap in r²SCAN of a compound with moments on an open d shell can be several times too narrow."]}, "run_times": {"this_property": ["r²SCAN single point, 124 runs (spin-polarised): from 33 s (8 atoms, 10×10×10 k-mesh) to 2.7 min (16 atoms, 500 k-points) on 16 vCPUs (AMD EPYC), summing to 2.8 h.", "phonopy, phonon spectrum and thermal properties from given force constants (8 atoms): 2 s on 4 vCPUs (AMD EPYC).", "phonopy, phonon density of states from given force constants (8 atoms): 1 s on 4 vCPUs (AMD EPYC).", "phonopy, phonon dispersion from given force constants (8 atoms): 2 s on 4 vCPUs (AMD EPYC).", "Together these used 45 vCPU-hours."]}}